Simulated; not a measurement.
{"film": "RuSi", "face": "CsCl-type RuSi(110)", "precursor": "Ru(acac)2(CO)2", "co_reactants": ["SiHCl3", "H2"], "abbreviations": {"Hacac": "acetylacetone (enol), C5H8O2", "acac": "acetylacetonate, C5H7O2"}, "about": "A calculated cycle of thermal atomic layer deposition (ALD), in growth on one face of the film itself, so it says nothing of nucleation on another material. Its values are calculated, and use a measurement only where they say so. The precursor and the process may never have been tried, and volatility wasn't calculated. * marks an adsorbed species, (g) a gas and (s) a solid. Formulas show which atoms are joined, and no multiple bonds.", "caveat": "In rev-vdW-DF2's tests of this slab with Cl, CO and an adatom, a finer k-mesh than the energies' moved an energy of adsorption by up to 0.03 eV (1.5%), a wider cell (where the site was the same) by 0.02 eV (1.1%), and more held layers by 0.04 eV (2.2%), where the percentages are of those energies' mean size. The film is taken to be this form of the crystal, though it may grow in another, or be amorphous.", "series": ["Thermal ALD on CsCl-type RuSi(110) with SiHCl3 and then H2, in which the metal's precursor changes", "Thermal ALD on CsCl-type RuSi(110) from Ru(acac)2(CO)2, in which the co-reactant changes", "Thermal ALD from Ru(acac)2(CO)2 and SiHCl3 and then H2, in which the film or its face changes"], "conditions": "Ru(acac)2(CO)2 at 10 Pa for 2 s, then SiHCl3 at 100 Pa for 10 s, then H2 at 100 Pa for 10 s, each followed by 5 s in vacuum.", "method": {"slab": "The slab was cut from the crystal at rev-vdW-DF2's lattice (a = 2.931 Å), and is 6.3 Å thick, with its lowest 50% of atoms held and Ru and Si outermost. In rev-vdW-DF2 it had the lowest surface energy of 8 endings of 5 low-index faces that aren't polar, each in its smallest cell, at chemical potentials midway between those of the film's equilibria with its two neighbouring solids.", "dft": "Plane-wave PAW DFT in our DFT code. Each adsorbed fragment and each step was calculated alone on a slab about 11 to 14 Å wide. Learned potentials proposed poses and paths, and rev-vdW-DF2 gave the structures and the adsorbates' harmonic vibrations. r²SCAN+rVV10, optB88-vdW and RPBE are single points on those. optB88-vdW is close kin to rev-vdW-DF2, so their agreement shows little. RPBE has no dispersion, and can leave a molecule unbound on those structures, which acts as a false barrier to its landing, so its kinetics means little for bulky precursors.", "network": "The steps were listed by rule: the loss of each ligand, the scissions of small fragments, chosen transfers of H and of ligands, and the ways to volatile products. A step outside that list may be faster. A metal complex or silane that any of our cycles doses is taken only in the pose in which it lands, even where a step makes it on the face. Some have a form that is lower by 0.2 to about 2 eV, so such a step can be far too slow. A larger ligand breaks down only by the one or two routes that a rough search with the learned potential PET-MAD found easiest, and takes H in one order. That choice matters: for one Ru precursor, adding other cycles' carbon fragments cut the growth 7 to 600 times, and the precursor's own deposition thousands of times.", "rates": "Harmonic transition-state theory, on the adsorbates' own modes less a saddle's lowest, with those under 50 cm⁻¹ raised to that, and ideal gases with their full entropy. There's no tunnelling, and equivalent paths count once. Diffusion and a molecule's landing in its adsorbed state are assumed to have no barrier. An atom joins or leaves a solid, with no barrier, as a bare adatom. On a flat face a lone one usually lies well above the solid, so the last ligand may leave more easily at a real step or island. A metal atom can also do so with one of the face's O, as at a kink, and in a further run with one halogen. Either can give etching, which may or may not be real. Where DFT's layers of a compound film's own elements, or of Al or Zn, gather into islands, atoms also pass straight between those and the solids, which can speed etching as well as growth, though a step's values are a lone adatom's. Other atoms first have to leave theirs.", "simulation": "Our own mean-field rate equations, with 15 sites a nm² and nothing fitted to measurements, ran from the clean face for up to 100 cycles. Residues can go on building up for thousands, so even a growth that isn't marked as still changing may later fall, or stop. By-products never return, one with a metal, Si or B but no C or H leaves no faster than its vapour pressure in that functional allows (where it isn't also a reactant, and the calculated solids and 100 Pa of O2 can make it up; RPBE's is often many powers of ten above the others', and can give false etching), and the face keeps its structure. In a cycle, residues stay on top and block the face, and a solid that their chemical potentials favour is only noted. The precursor was also run by itself, on the steps that all its cycles on this face share, and once more with its metal's carbides, nitrides, oxides and phosphides free to grow and one atomic layer of the film within reach. Any carbon of its own can also become graphite, with no barrier, in a third such run, and in no other. In those three its own O, and its N except on a nitride, are crowded as its other fragments are. No other solid has a surface of its own, so the model can miss the growth of an oxide that ends a real window. The cycles ended sooner only where they repeated exactly, or were very slow to integrate. Any others are marked as still changing if their deposit varied by over 5% plus 0.005 atoms a nm² in the last 30, unless they swing. A swing's mean can depend on the time steps. The metal and each calculated compound of the film's two elements can grow, with no barrier to nucleation or to mixing, though a bare metal atom reaches a compound only through its pure solid, and one atomic layer of the earlier film can react in each cycle, or in the whole of a reactant's run by itself. Many windows rest on that depth. Si or B that nothing takes up stays adsorbed, so its dose limits itself by assumption. Bare foreign adatoms that are under 1e-20 a site name no solid, unless the face also holds islands of them, or bare carbon chains. A gas whose solids weren't calculated is assumed to have another halide's vapour pressure: RuCl3 takes RuI3's. In rev-vdW-DF2 at 300 °C, 37 pairs of one metal's like chlorides, bromides and iodides, of which at least one was under 100 Pa, differed by a mean 0.8 powers of ten (6% of the free energy of vaporisation), and Mo's and Rh's fluorides by up to 4.", "crowding": "A fragment's binding weakens as in DFT's layers of it, or of one with the same two or more atoms other than H, and steeply beyond the densest, which a small cell can make too sharp for a large ligand. Any other, and NH3, is raised by the layer's spreading pressure times its van der Waals footprint, and if it's volatile by at most its binding. Any attraction in DFT's layers is left out, unless single atoms gather into islands. A gas with a calculated vapour pressure counts as volatile above 1e-4 Pa, a sharp switch that can itself start or stop the growth. Only this cycle's own layers lend their curves, so another cycle on this face may crowd the same fragment differently. A molecule that may lie on top of the layer takes almost no room, so one that evaporates slowly can pile up past a layer. A metal complex's saddle is raised as its reactants are, and any other by the mean of its two sides. There are no hydrogen bonds between unlike species, so NH3 and H2O are hindered too much. In 5678 of our rev-vdW-DF2 calculations of a fragment or a saddle in a layer of another, made after this rule was chosen, the mean rise was 0.52 eV, and 0.80 eV by this rule, whose mean error was 0.50 eV (77% of the rises' mean size). 40% of those layers were of O, CO, Cl or F, and 75% on pure metals. A full layer can jam, since a step's products need their whole size in it, which can give a false lack of growth. Growth can be very sensitive to those sizes: making one residue 7% smaller cut one cycle's a hundredfold, and giving fragments that differ only in H their own sizes, in place of one, moved some onsets by over 200 K, in several functionals alike. The model also assumes that H crowds only H, that bare metal atoms crowd only each other, that a co-reactant's own O, N, halogen, Si, B, Al or Zn species crowd only each other (but for O beside a halide or oxide precursor), and that all the rest crowd each other. In DFT's layers those groups do crowd each other. The assumption stands in for a real layer's defects and for reactions on top of it, so the groups' amounts can add up to more than a real face holds. One further run has a single group. Where a layer was calculated in two cells, and its lone fragment binds more strongly in the wider one than in the narrower, that gain is left out, as is any smaller repulsion."}, "checks_against_measurements": ["This model missed our pass mark against published processes (70% of each outcome right, and temperatures within 50 K, better than guessing their median and 75% in order). So did an earlier version, whose cases guided its changes. It ran at its own doses, on flat faces, and is fitted to no case, but wasn't built blind to any. Growth counted, self-limited or not, at any temperature that the paper tried, unless one foreign solid stayed favoured. The figures are rev-vdW-DF2's. Its new cases are too few for a pass. Of 6 processes that grew the metal, it grew it in 3, but all of those are just old cases with one more dose. In 6 that grew an oxide or a nitride, it grew no metal, but nothing else either. For 7 precursors, its temperatures of decomposition were a mean 219 K from the published ones (42% of the absolute temperature; +162 K with its sign), or 120 K (23%; +40 K) if their carbon can become graphite, against 85 K for guessing their median. Many of the published ones are only upper bounds, and one is disputed. On the old cases, which are no test of the changes, it grew the metal in 19 of the 24 that did (RPBE in 4, and rev-vdW-DF2 in 2 if every adsorbate crowds every other), and wrongly in 3 of the 11 that didn't. It was off by 78 K (16%; +58 K) in 18 lowest reported temperatures of growth, against 47 K for guessing, and by 267 K (50%; +255 K) in 8 of decomposition, or 126 K (24%; +37 K) with graphite, against 86 K. Temperatures outside 50 to 650 °C count as those ends, and without graphite 9 of the 15 precursors didn't decompose below 650 °C. Most of the processes that grew the metal burn the ligands of Ru, Rh or Ir, and none confirms the model's growth from a chloride, or of a silicide or an aluminide.", "Against the tabulated enthalpies of 26 whole reactions of 12 precursors (halides, carbonyls and RuO₄), for each molecule of precursor, the mean absolute error was 1.57 eV (47% of the mean size) in rev-vdW-DF2, 1.59 (47%) in r²SCAN+rVV10, 1.94 (57%) in optB88-vdW and 1.76 (52%) in RPBE. Every one was too far uphill in every method, so the methods' spread doesn't show this error. VASP repeated three of them in all but RPBE, and was a further 0.05 to 0.36 eV uphill (2% to 13% of the error). In rev-vdW-DF2, 93 differences between them of over 0.3 eV (5.1 on average) were 15% off, and 95% had the right sign. So rev-vdW-DF2 missed our pass mark (0.5 eV and 15%). For 3 that burn two precursors' ligands, the mean absolute error was 5.53 eV (8.9% of the mean size) in rev-vdW-DF2, 4.46 (7.1%) in r²SCAN+rVV10, 5.67 (9.1%) in optB88-vdW and 4.88 (7.8%) in RPBE. So rev-vdW-DF2 missed our pass mark (the same).", "Against 15 barriers of small molecules on Ru, Rh, Ir and NiAl, derived from measurements (three are those of functionals that match molecular beams, one of them RPBE), the mean absolute error was 0.41 eV (46% of the mean size) in rev-vdW-DF2, 0.50 (55%) in r²SCAN+rVV10, 0.35 (39%) in optB88-vdW and 0.16 (18%) in RPBE. On average rev-vdW-DF2 put the 7 from the gas 0.56 eV (77%) too low, the 5 splittings on the surface 0.29 eV (31%) too low and the 3 recombinations 0.28 eV (22%) too high. In rev-vdW-DF2, 29 differences between them of over 0.2 eV (0.87 on average) were 58% off, and 86% had the right sign. So rev-vdW-DF2 missed our pass mark (0.2 eV and 25%, with differences under 50% off and 85% right in sign). RPBE met it. Trends between faces are barely tested. No measured case had a halogen, a precursor or a large ligand, or was on Mo or a silicide.", "Against 9 binding energies of H, O and small molecules on Ru, Rh and Ir, derived from measurements, the mean absolute error was 0.33 eV (29% of the mean size) in rev-vdW-DF2, 0.49 (43%) in r²SCAN+rVV10, 0.33 (29%) in optB88-vdW and 0.29 (25%) in RPBE. In rev-vdW-DF2, all of them were too strong. RPBE's error is mostly that of NH₃ and two alkanes, which it binds too weakly or not at all. In rev-vdW-DF2, 7 differences between them of over 0.2 eV (0.61 on average) were 25% off, and 100% had the right sign. So rev-vdW-DF2 missed our pass mark (0.2 eV and 25%, with differences under 50% off and 85% right in sign). Trends between faces are barely tested. No measured case had a halogen, a precursor or a large ligand, or was on Mo or a compound."], "this_network": {"fragments": 93, "steps": {"with a saddle": 131, "with no saddle on their lowest proposed path": 2, "with an estimated top": 3, "dropped, since a fragment of theirs falls apart by itself": 1, "left out for want of a value": 1}, "layers": 17, "left_out": ["Ru(acac)2(CO)2* + H* → Ru(acac)(CO)2* + Hacac*"]}, "how_steps_are_given": "Each functional's list is the reaction energy and the barrier (electronic, in eV), and log10 of the rate constant per second at 200, 300 and 400 °C. All are for the bare face, and count from reactants that lie apart, so crowding changes them. A rate is the constant times each reactant's coverage, and a landing's is for one site at its dose's pressure. The bonds and the prefactor are rev-vdW-DF2's, and the prefactor goes with the electronic barrier at 300 °C. The lists of fastest steps rank only scissions, chosen transfers and desorption, and not additions or most other reverse steps, which may be faster.", "cycle": {"simulation": "rev-vdW-DF2's at 400 °C", "outcome": "self-limited growth", "its last cycle's balance for each Ru atom, to two figures, without traces but with side reactions, which an endless supply of gas can make huge": "Ru(acac)2(CO)2(g) + 4700 SiHCl3(g) → 0.21 Ru2Si3(s) + 0.57 RuSi(s) + 1100 SiCl4(g) + 0.053 CH3CHO(g) + 3600 SiCl2(g) + 1.2 C2H4(g) + 3.5 C2H2(g) + 2.4 CO(g) + 1100 H2(g) + 0.1 CH4(g) + 2500 HCl(g) + 3.5 H2O(g)", "route": "One closed route along that cycle's net flows, for one unit of RuSi. Others run beside it, so its net reaction needn't be the balance. On balance this route takes up no H2.", "net": {"reaction": "Ru(acac)2(CO)2(g) + 10 SiHCl3(g) → RuSi(s) + 5 SiCl4(g) + 4 SiCl2(g) + 5 C2H2(g) + 2 CO(g) + 2 H2(g) + 2 HCl(g) + 4 H2O(g)", "electronic energy, and free energy at 200, 300 and 400 °C with each gas at 1 bar, in eV": {"rev-vdW-DF2": [19.83, 9.81, 7.89, 5.98], "r²SCAN+rVV10": [22.08, 12.05, 10.14, 8.23], "optB88-vdW": [20.15, 10.12, 8.2, 6.3], "RPBE": [17.77, 7.75, 5.83, 3.92]}, "agreement": "The functionals agree on the sign at 300 °C, where they differ by up to 4.31 eV, or 54% of its mean size.", "by_other_methods": {"about": "Enthalpy at 298 K, partly from measurement. The gases and the solid's free atoms are in each method, in Gaussians, with rev-vdW-DF2's vibrations. The atoms condense by their elements' measured enthalpies of sublimation (CRC Handbook, 2000), and a compound forms from its elements in rev-vdW-DF2. It has no spin–orbit coupling, whose lowering of a heavy atom would put deposition further downhill. No rate or simulation uses it. Against the tabulated enthalpies of 12 reductions of gaseous halides and oxides by H₂, the mean absolute error was 0.46 eV (20% of the mean size) in ωB97M-V, 0.55 (23%) in ωB97M(2) and 0.35 (15%) in CCSD(T). So ωB97M-V missed our pass mark (0.5 eV and 15%). On the 26 reactions by which the slabs' methods were checked, the mean absolute error was 0.72 eV (21% of the mean size) in ωB97M-V, 0.85 (25%) in ωB97M(2) and 0.32 (9.4%) in CCSD(T). On the 3 that burn ligands, the mean absolute error was 1.68 eV (2.7% of the mean size) in ωB97M-V, 1.68 (2.7%) in ωB97M(2) and 0.32 (2.1%) in CCSD(T) (on the 1 that gave a value). No scored case had Rh or Ir.", "enthalpy_at_25_°C_eV": {"CCSD(T)": 17.47, "ωB97M-V": 17.55, "ωB97M(2)": 18.32}}}, "doses": [{"dose": "Ru(acac)2(CO)2", "sum": "Ru2Si3(s) + Ru(acac)2(CO)2(g) → 3 RuSi(s) + 2 CO(g) + 7 H2(g) + 5 C2* + 4 O*", "steps": [{"step": "Ru(acac)2(CO)2(g) → Ru(acac)2(CO)2*", "rev-vdW-DF2": [-1.09, 0.0, 3.6, 3.6, 2.7], "r²SCAN+rVV10": [-1.26, 0.0, 3.6, 3.6, 3.6], "optB88-vdW": [-1.13, 0.0, 3.6, 3.6, 3.0], "RPBE": [1.85, 1.85, -25.3, -21.8, -19.3]}, {"step": "Ru(acac)2(CO)2* → Ru(acac)2(CO)* + CO*", "rev-vdW-DF2": [-1.33, 0.41, 9.3, 10.1, 10.6], "r²SCAN+rVV10": [-1.46, 0.31, 10.3, 11.0, 11.4], "optB88-vdW": [-1.29, 0.35, 9.9, 10.6, 11.1], "RPBE": [-1.51, 0.19, 11.6, 12.0, 12.3], "log10_prefactor": 13.7}, {"step": "Ru(acac)2(CO)* → Ru(acac)(CO)* + acac*", "rev-vdW-DF2": [-0.33, 0.38, 9.0, 9.6, 10.1], "r²SCAN+rVV10": [-0.29, 0.51, 7.6, 8.5, 9.1], "optB88-vdW": [-0.29, 0.32, 9.6, 10.1, 10.5], "RPBE": [-0.09, 0.47, 8.1, 8.8, 9.4], "log10_prefactor": 13.0}, {"step": "Ru(acac)(CO)* → Ru(acac)* + CO*", "rev-vdW-DF2": [0.49, 0.9, 4.2, 5.9, 7.0], "r²SCAN+rVV10": [0.55, 1.03, 2.8, 4.7, 6.1], "optB88-vdW": [0.45, 0.81, 5.1, 6.7, 7.7], "RPBE": [-0.34, 0.42, 9.2, 10.1, 10.6], "log10_prefactor": 13.7}, {"step": "Ru(acac)* → Ru(CH3C(O)CC(CH3)O)* + H*", "rev-vdW-DF2": [0.1, 0.99, 3.3, 4.8, 5.9], "r²SCAN+rVV10": [0.12, 1.11, 2.1, 3.8, 5.1], "optB88-vdW": [0.28, 1.03, 2.8, 4.4, 5.6], "RPBE": [0.83, 1.64, -3.6, -0.9, 1.1], "log10_prefactor": 13.5}, {"step": "Ru(CH3C(O)CC(CH3)O)* → Ru* + CH3C(O)CC(CH3)O*", "rev-vdW-DF2": [0.54, 5.3, 6.6, 7.5], "r²SCAN+rVV10": [0.51, 0.7, 4.9, 6.2, 7.1], "optB88-vdW": [0.28, 0.36, 8.4, 9.1, 9.6], "RPBE": [0.32, 0.63, 5.6, 6.8, 7.6], "log10_prefactor": 12.3}, {"step": "acac* → CH3C(O)CC(CH3)O* + H*", "rev-vdW-DF2": [-0.08, 0.59, 8.6, 9.5, 10.1], "r²SCAN+rVV10": [0.0, 0.64, 8.0, 9.0, 9.7], "optB88-vdW": [-0.17, 0.62, 8.2, 9.2, 9.9], "RPBE": [-0.27, 0.44, 10.2, 10.8, 11.3], "log10_prefactor": 14.7}, {"step": "CH3C(O)CC(CH3)O* → CH3CCC(CH3)O* + O*", "times": "2", "rev-vdW-DF2": [-0.03, 1.03, 2.1, 3.8, 5.1], "r²SCAN+rVV10": [-0.16, 0.92, 3.2, 4.8, 5.9], "optB88-vdW": [0.05, 1.18, 0.5, 2.5, 4.0], "RPBE": [0.46, 1.62, -4.2, -1.3, 0.7], "log10_prefactor": 12.9}, {"step": "CH3CCC(CH3)O* → CH3C(O)CCCH2* + H*", "times": "2", "rev-vdW-DF2": [0.38, 0.73, 6.2, 7.3, 8.1], "r²SCAN+rVV10": [0.28, 0.63, 7.2, 8.2, 8.9], "optB88-vdW": [0.54, 0.92, 4.2, 5.7, 6.8], "RPBE": [0.58, 0.93, 4.1, 5.6, 6.7], "log10_prefactor": 13.8}, {"step": "CH3C(O)CCCH2* → CH3CCCCH2* + O*", "times": "2", "rev-vdW-DF2": [0.41, 1.15, 1.4, 3.5, 4.9], "r²SCAN+rVV10": [0.35, 1.17, 1.2, 3.3, 4.8], "optB88-vdW": [0.39, 1.1, 2.0, 4.0, 5.4], "RPBE": [0.72, 0.8, 3.0, 4.5], "log10_prefactor": 13.6}, {"step": "CH3CCCCH2* → CH2CCCCH2* + H*", "times": "2", "rev-vdW-DF2": [0.32, 0.78, 5.7, 6.9, 7.8], "r²SCAN+rVV10": [0.28, 0.78, 5.7, 6.9, 7.8], "optB88-vdW": [0.38, 0.89, 4.5, 6.0, 7.0], "RPBE": [0.49, 0.94, 4.0, 5.5, 6.6], "log10_prefactor": 13.8}, {"step": "CH2CCCCH2* → CH2CC* + CH2C*", "times": "2", "rev-vdW-DF2": [-0.22, 0.8, 5.4, 6.8, 7.9], "r²SCAN+rVV10": [-0.19, 0.91, 4.2, 5.9, 7.0], "optB88-vdW": [-0.29, 0.74, 6.0, 7.4, 8.3], "RPBE": [-0.34, 0.67, 6.8, 8.0, 8.9], "log10_prefactor": 13.9}, {"step": "CH2CC* → CH2C* + C*", "times": "2", "rev-vdW-DF2": [0.08, 1.48, -3.0, -0.3, 1.6], "r²SCAN+rVV10": [-0.04, 1.4, -2.2, 0.3, 2.1], "optB88-vdW": [0.13, 1.59, -4.2, -1.3, 0.7], "RPBE": [0.53, 1.86, -7.1, -3.7, -1.3], "log10_prefactor": 12.6}, {"step": "CH2C* → CHC* + H*", "times": "4", "rev-vdW-DF2": [0.85, 1.44, -0.5, 2.0, 3.7], "r²SCAN+rVV10": [0.84, 1.44, -0.5, 2.0, 3.7], "optB88-vdW": [0.92, 1.54, -1.6, 1.1, 2.9], "RPBE": [0.91, 1.51, -1.3, 1.3, 3.2], "log10_prefactor": 14.6}, {"step": "CHC* → C2* + H*", "times": "4", "rev-vdW-DF2": [0.86, 1.57, -2.7, 0.1, 2.0], "r²SCAN+rVV10": [0.96, 1.71, -4.2, -1.2, 0.9], "optB88-vdW": [0.74, 1.4, -0.9, 1.5, 3.2], "RPBE": [0.86, 1.6, -3.0, -0.2, 1.7], "log10_prefactor": 13.8}, {"step": "CO* → CO(g)", "times": "2", "rev-vdW-DF2": [1.77, 1.77, -2.3, 0.8, 3.0], "r²SCAN+rVV10": [1.87, 1.87, -3.4, -0.1, 2.2], "optB88-vdW": [1.72, 1.72, -1.7, 1.3, 3.4], "RPBE": [1.4, 1.4, 1.7, 4.1, 5.7], "log10_prefactor": 16.4}, {"step": "2 C* → C2*", "note": "Its top isn't a converged saddle, but is held where a learned potential's was.", "rev-vdW-DF2": [-0.04, 0.5, 2.7, 4.3], "r²SCAN+rVV10": [0.17, 1.46, -2.1, 0.6, 2.5], "optB88-vdW": [-0.14, 1.2, 0.7, 2.9, 4.4], "RPBE": [-0.55, 1.02, 2.6, 4.4, 5.7], "log10_prefactor": 13.4}, {"step": "2 H* → H2*", "times": "7", "rev-vdW-DF2": [0.1, 0.2, 10.9, 11.2, 11.5], "r²SCAN+rVV10": [0.07, 0.17, 11.2, 11.5, 11.7], "optB88-vdW": [0.12, 0.24, 10.4, 10.8, 11.2], "RPBE": [0.05, 0.16, 11.3, 11.6, 11.8], "log10_prefactor": 12.9}, {"step": "H2* → H2(g)", "times": "7", "rev-vdW-DF2": [0.35, 0.35, 11.5, 12.1, 12.4], "r²SCAN+rVV10": [0.48, 0.48, 10.1, 10.9, 11.4], "optB88-vdW": [0.26, 0.26, 12.5, 12.8, 13.1], "RPBE": [0.13, 0.13, 13.0, 13.1, 13.1], "log10_prefactor": 15.1}, {"step": "Ru* → Ru(s)", "reaction_energy_eV": {"rev-vdW-DF2": -1.86, "r²SCAN+rVV10": -1.65, "optB88-vdW": -1.77, "RPBE": -1.63}}, {"step": "Ru2Si3(s) → 2 RuSi(s) + Si*", "times": "3/2", "reaction_energy_eV": {"rev-vdW-DF2": 0.74, "r²SCAN+rVV10": 0.75, "optB88-vdW": 0.87, "RPBE": 0.83}}, {"step": "2/3 Ru(s) + Si* → 1/3 Ru2Si3(s)", "times": "3/2", "reaction_energy_eV": {"rev-vdW-DF2": -1.12, "r²SCAN+rVV10": -1.31, "optB88-vdW": -1.09, "RPBE": -1.26}}]}, {"dose": "SiHCl3", "sum": "10 SiHCl3(g) + 5 C2* → 5 SiCl4(g) + 4 SiCl2(g) + SiCl2* + 5 C2H2(g)", "steps": [{"step": "SiHCl3(g) → SiHCl3*", "times": "10", "rev-vdW-DF2": [-0.39, 0.0, 4.8, 4.8, 4.6], "r²SCAN+rVV10": [-0.52, 0.0, 4.8, 4.8, 4.8], "optB88-vdW": [-0.43, 0.0, 4.8, 4.8, 4.8], "RPBE": [0.53, 0.53, -4.4, -3.2, -2.3]}, {"step": "SiHCl3* → SiCl3* + H*, with no saddle by assumption", "times": "10", "note": "Many starts of SiHCl3* fell apart as they relaxed on the learned potential PET-MAD, so the simulation lets it split and rejoin with no saddle, beside any path that has one. DFT didn't test that.", "reaction_energy_eV": {"rev-vdW-DF2": -1.3, "r²SCAN+rVV10": -1.28, "optB88-vdW": -1.22, "RPBE": -1.13}}, {"step": "SiCl3* → SiCl2* + Cl*", "times": "5", "rev-vdW-DF2": [0.38, 0.8, 4.7, 6.2, 7.2], "r²SCAN+rVV10": [0.47, 0.9, 3.7, 5.3, 6.5], "optB88-vdW": [0.44, 0.8, 4.7, 6.2, 7.3], "RPBE": [0.43, 0.81, 4.7, 6.2, 7.2], "log10_prefactor": 13.2}, {"step": "SiCl3* + Cl* → SiCl4*", "times": "5", "note": "Its top is the highest of several saddles.", "rev-vdW-DF2": [1.08, 1.71, -5.8, -2.6, -0.4], "r²SCAN+rVV10": [1.01, 1.73, -6.0, -2.8, -0.5], "optB88-vdW": [0.97, 1.69, -5.6, -2.4, -0.2], "RPBE": [0.61, 1.72, -5.9, -2.7, -0.4], "log10_prefactor": 12.5}, {"step": "SiCl4* → SiCl4(g)", "times": "5", "rev-vdW-DF2": [0.42, 0.42, 11.8, 12.4, 12.8], "r²SCAN+rVV10": [0.52, 0.52, 10.7, 11.4, 11.9], "optB88-vdW": [0.51, 0.51, 10.8, 11.6, 12.1], "RPBE": [-0.4, 0.0, 13.0, 13.1, 13.1], "log10_prefactor": 16.0}, {"step": "SiCl2* → SiCl2(g)", "times": "4", "rev-vdW-DF2": [2.54, 2.54, -9.3, -4.8, -1.6], "r²SCAN+rVV10": [2.88, 2.88, -12.9, -7.7, -4.1], "optB88-vdW": [2.48, 2.48, -8.6, -4.2, -1.1], "RPBE": [1.82, 1.82, -1.5, 1.6, 3.8], "log10_prefactor": 17.6}, {"step": "C2* + H* → CHC*", "times": "5", "rev-vdW-DF2": [-0.86, 0.71, 5.2, 6.5, 7.4], "r²SCAN+rVV10": [-0.96, 0.75, 4.8, 6.1, 7.1], "optB88-vdW": [-0.74, 0.66, 5.7, 6.9, 7.7], "RPBE": [-0.86, 0.74, 4.8, 6.2, 7.1], "log10_prefactor": 12.7}, {"step": "CHC* + H* → C2H2*", "times": "5", "rev-vdW-DF2": [-0.38, 0.8, 4.3, 5.7, 6.8], "r²SCAN+rVV10": [-0.42, 0.88, 3.4, 5.0, 6.2], "optB88-vdW": [-0.45, 0.82, 4.1, 5.6, 6.6], "RPBE": [-0.46, 0.81, 4.2, 5.7, 6.7], "log10_prefactor": 12.8}, {"step": "C2H2* → C2H2(g)", "times": "5", "rev-vdW-DF2": [1.87, 1.87, -1.9, 1.5, 3.8], "r²SCAN+rVV10": [2.08, 2.08, -4.2, -0.4, 2.2], "optB88-vdW": [1.77, 1.77, -0.8, 2.3, 4.5], "RPBE": [1.11, 1.11, 6.2, 8.1, 9.5], "log10_prefactor": 17.9}]}, {"dose": "H2", "sum": "2 RuSi(s) + SiCl2* + 5 H2(g) + 4 O* → Ru2Si3(s) + 2 HCl(g) + 4 H2O(g)", "steps": [{"step": "SiCl2* → SiCl* + Cl*", "rev-vdW-DF2": [0.42, 0.55, 6.7, 7.8, 8.5], "r²SCAN+rVV10": [0.42, 0.59, 6.4, 7.5, 8.2], "optB88-vdW": [0.49, 0.58, 6.4, 7.5, 8.2], "RPBE": [0.52, 5.6, 6.9, 7.7], "log10_prefactor": 12.6}, {"step": "H2(g) → H2*", "times": "5", "rev-vdW-DF2": [-0.35, 0.0, 5.8, 5.7, 5.7], "r²SCAN+rVV10": [-0.48, 0.0, 5.8, 5.7, 5.7], "optB88-vdW": [-0.26, 0.0, 5.8, 5.7, 5.7], "RPBE": [-0.13, 0.0, 4.9, 4.8, 4.8]}, {"step": "SiCl* → Cl* + Si*", "rev-vdW-DF2": [0.71, 0.82, 3.9, 5.4, 6.5], "r²SCAN+rVV10": [0.86, 0.99, 2.1, 4.0, 5.2], "optB88-vdW": [0.72, 0.79, 4.2, 5.7, 6.7], "RPBE": [1.0, 1.05, 1.4, 3.4, 4.7], "log10_prefactor": 12.6}, {"step": "H2* → 2 H*", "times": "5", "rev-vdW-DF2": [-0.1, 0.09, 12.7, 12.8, 12.8], "r²SCAN+rVV10": [-0.07, 0.09, 12.7, 12.8, 12.8], "optB88-vdW": [-0.12, 0.12, 12.4, 12.5, 12.6], "RPBE": [-0.05, 0.1, 12.6, 12.7, 12.8], "log10_prefactor": 13.6}, {"step": "Cl* + H* → HCl*", "times": "2", "rev-vdW-DF2": [0.74, 0.8, 4.9, 6.3, 7.3], "r²SCAN+rVV10": [0.75, 0.88, 4.0, 5.6, 6.6], "optB88-vdW": [0.72, 0.8, 4.8, 6.2, 7.2], "RPBE": [0.59, 0.74, 5.5, 6.8, 7.7], "log10_prefactor": 13.3}, {"step": "HCl* → HCl(g)", "times": "2", "rev-vdW-DF2": [0.25, 0.25, 11.9, 12.2, 12.4], "r²SCAN+rVV10": [0.33, 0.33, 11.1, 11.6, 11.9], "optB88-vdW": [0.25, 0.25, 11.9, 12.2, 12.4], "RPBE": [-0.18, 0.0, 13.0, 13.1, 13.1], "log10_prefactor": 14.5}, {"step": "H* + O* → OH*", "times": "8", "rev-vdW-DF2": [0.05, 1.22, 0.3, 2.6, 4.1], "r²SCAN+rVV10": [0.17, 1.32, -0.7, 1.7, 3.4], "optB88-vdW": [-0.07, 1.26, -0.1, 2.2, 3.8], "RPBE": [-0.31, 0.5, 2.7, 4.2], "log10_prefactor": 13.3}, {"step": "2 OH* → H2O* + O*", "times": "4", "rev-vdW-DF2": [0.14, 0.44, 7.5, 8.1, 8.6], "r²SCAN+rVV10": [-0.05, 0.35, 8.4, 8.9, 9.2], "optB88-vdW": [0.41, 0.69, 4.9, 6.0, 6.7], "RPBE": [0.48, 0.83, 3.3, 4.7, 5.7], "log10_prefactor": 12.0}, {"step": "H2O* → H2O(g)", "times": "4", "rev-vdW-DF2": [0.44, 0.44, 10.8, 11.4, 11.8], "r²SCAN+rVV10": [0.56, 0.56, 9.5, 10.3, 10.9], "optB88-vdW": [0.43, 0.43, 10.9, 11.5, 11.9], "RPBE": [0.06, 0.06, 13.0, 13.1, 13.1], "log10_prefactor": 15.3}, {"step": "2 RuSi(s) + Si* → Ru2Si3(s)", "reaction_energy_eV": {"rev-vdW-DF2": -0.74, "r²SCAN+rVV10": -0.75, "optB88-vdW": -0.87, "RPBE": -0.83}}]}]}, "competing_reactions": {"fastest_steps_of_each_reactant_and_ligand": {"Ru(acac)2(CO)2*": [{"step": "Ru(acac)2(CO)2* → Ru(acac)2(CO)2(g)", "rev-vdW-DF2": [1.09, 1.09, 10.6, 12.6, 13.1], "r²SCAN+rVV10": [1.26, 1.26, 8.7, 11.1, 12.6], "optB88-vdW": [1.13, 1.13, 10.2, 12.3, 13.1], "RPBE": [-1.85, 0.0, 13.0, 13.1, 13.1], "log10_prefactor": 22.2}, {"step": "Ru(acac)2(CO)2* → Ru(acac)2(CO)* + CO*", "values": "as above"}, {"step": "Ru(acac)2(CO)2* → Ru(acac)(CO)2* + acac*", "note": "Its top is the highest of several saddles.", "rev-vdW-DF2": [-1.58, 0.88, 5.0, 6.6, 7.7], "r²SCAN+rVV10": [-1.62, 0.71, 6.9, 8.1, 9.0], "optB88-vdW": [-1.49, 0.87, 5.1, 6.7, 7.8], "RPBE": [-1.36, 0.87, 5.2, 6.7, 7.8], "log10_prefactor": 14.4}], "SiHCl3*": [{"step": "SiHCl3* → SiHCl3(g)", "rev-vdW-DF2": [0.39, 0.39, 12.4, 13.0, 13.1], "r²SCAN+rVV10": [0.52, 0.52, 11.0, 11.8, 12.3], "optB88-vdW": [0.43, 0.43, 12.1, 12.7, 13.0], "RPBE": [-0.53, 0.0, 13.0, 13.1, 13.1], "log10_prefactor": 16.4}, {"step": "SiHCl3* → SiCl3* + H*", "note": "Its top isn't a converged saddle, but is held where a learned potential's was.", "rev-vdW-DF2": [-1.3, 0.03, 11.9, 11.9, 12.0], "r²SCAN+rVV10": [-1.28, 0.07, 11.5, 11.6, 11.7], "optB88-vdW": [-1.22, 0.0, 12.2, 12.2, 12.2], "RPBE": [-1.13, 0.0, 13.0, 13.1, 13.1], "log10_prefactor": 12.2}, {"step": "SiHCl3* → SiHCl2* + Cl*", "note": "Its top is the highest of several saddles.", "rev-vdW-DF2": [-1.06, 0.62, 5.7, 6.9, 7.7], "r²SCAN+rVV10": [-1.02, 0.69, 5.0, 6.3, 7.2], "optB88-vdW": [-0.92, 0.66, 5.3, 6.5, 7.4], "RPBE": [-0.87, 0.96, 2.1, 3.9, 5.1], "log10_prefactor": 12.3}], "H2*": [{"step": "H2* → 2 H*", "values": "as above"}, {"step": "H2* → H2(g)", "values": "as above"}], "acac*": [{"step": "acac* → CH3C(O)CC(CH3)O* + H*", "values": "as above"}], "CO*": [{"step": "CO* → CO(g)", "values": "as above"}, {"step": "CO* → C* + O*", "rev-vdW-DF2": [0.97, 2.82, -17.4, -12.3, -8.6], "r²SCAN+rVV10": [0.8, 2.87, -17.9, -12.6, -9.0], "optB88-vdW": [0.95, 2.78, -16.9, -11.9, -8.3], "RPBE": [1.68, 3.33, -22.9, -16.8, -12.5], "log10_prefactor": 12.5}]}, "the_precursor_alone": {"about": "One dose and purge of the precursor on the clean face at 400 °C, in rev-vdW-DF2's simulation.", "gases_given_off_less_taken_up_per_nm2": {"H2(g)": 3.0, "CO(g)": 0.92, "Ru(acac)2(CO)2(g)": -0.44, "C2H2(g)": 0.033, "CH3CHO(g)": 0.03}, "left_on_each_nm2": {"C2*": 1.9, "O*": 1.7, "C*": 0.39}, "one_of_its_routes": "3 RuSi(s) + Ru(acac)2(CO)2(g) → Ru4Si3(s) + 2 CO(g) + 7 H2(g) + 5 C2* + 4 O*", "steps": [{"step": "Ru(acac)2(CO)2(g) → Ru(acac)2(CO)2*", "values": "as above"}, {"step": "Ru(acac)2(CO)2* → Ru(acac)2(CO)* + CO*", "values": "as above"}, {"step": "Ru(acac)2(CO)* → Ru(acac)(CO)* + acac*", "values": "as above"}, {"step": "Ru(acac)(CO)* → Ru(acac)* + CO*", "values": "as above"}, {"step": "Ru(acac)* → Ru(CH3C(O)CC(CH3)O)* + H*", "values": "as above"}, {"step": "Ru(CH3C(O)CC(CH3)O)* → Ru* + CH3C(O)CC(CH3)O*", "values": "as above"}, {"step": "acac* → CH3C(O)CC(CH3)O* + H*", "values": "as above"}, {"step": "CH3C(O)CC(CH3)O* → CH3CCC(CH3)O* + O*", "times": "2", "values": "as above"}, {"step": "CH3CCC(CH3)O* → CH3C(O)CCCH2* + H*", "times": "2", "values": "as above"}, {"step": "CH3C(O)CCCH2* → CH3CCCCH2* + O*", "times": "2", "values": "as above"}, {"step": "CH3CCCCH2* → CH2CCCCH2* + H*", "times": "2", "values": "as above"}, {"step": "CH2CCCCH2* → CH2CC* + CH2C*", "times": "2", "values": "as above"}, {"step": "CH2CC* → CH2C* + C*", "times": "2", "values": "as above"}, {"step": "CH2C* → CHC* + H*", "times": "4", "values": "as above"}, {"step": "CHC* → C2* + H*", "times": "4", "values": "as above"}, {"step": "CO* → CO(g)", "times": "2", "values": "as above"}, {"step": "2 C* → C2*", "values": "as above"}, {"step": "2 H* → H2*", "times": "7", "values": "as above"}, {"step": "H2* → H2(g)", "times": "7", "values": "as above"}, {"step": "Ru* → Ru(s)", "values": "as above"}, {"step": "4 RuSi(s) → Ru4Si3(s) + Si*", "times": "3/4", "reaction_energy_eV": {"rev-vdW-DF2": 1.35, "r²SCAN+rVV10": 1.62, "optB88-vdW": 1.16, "RPBE": 1.5}}, {"step": "4/3 Ru(s) + Si* → 1/3 Ru4Si3(s)", "times": "3/4", "reaction_energy_eV": {"rev-vdW-DF2": -1.29, "r²SCAN+rVV10": -1.57, "RPBE": -1.47}}]}, "by_thermodynamics": {"about": "Each reactant's most favourable overall reaction by itself or with the film, whatever its rate, among the calculated solids and this network's gases, by rev-vdW-DF2's free energy at 300 °C.", "Ru(acac)2(CO)2": {"reaction": "3 RuSi(s) + Ru(acac)2(CO)2(g) → 3 SiO2(s) + 4 Ru(s) + 17/2 C(s) + 7/2 CH4(g)", "electronic energy, and free energy at 200, 300 and 400 °C with each gas at 1 bar, in eV": {"rev-vdW-DF2": [-14.03, -14.71, -14.82, -14.9], "r²SCAN+rVV10": [-14.94, -15.63, -15.73, -15.82], "optB88-vdW": [-15.09, -15.77, -15.88, -15.97], "RPBE": [-11.25, -11.94, -12.04, -12.13]}, "agreement": "The functionals agree on the sign at 300 °C, where they differ by up to 3.84 eV, or 26% of its mean size."}, "SiHCl3": {"reaction": "1/2 RuSi(s) + SiHCl3(g) → 1/4 Ru2Si3(s) + 3/4 SiCl4(g) + 1/2 H2(g)", "electronic energy, and free energy at 200, 300 and 400 °C with each gas at 1 bar, in eV": {"rev-vdW-DF2": [-0.15, -0.22, -0.23, -0.24], "r²SCAN+rVV10": [-0.12, -0.19, -0.2, -0.21], "optB88-vdW": [-0.15, -0.21, -0.22, -0.23], "RPBE": [-0.06, -0.13, -0.13, -0.14]}, "agreement": "The functionals agree on the sign at 300 °C, where they differ by up to 0.10 eV, or 51% of its mean size."}, "H2": "none"}, "decomposition_in_the_gas": {"method": "Single points in Gaussian bases in our DFT code, on PBE0-D3(BJ) structures, for the single steps that a search with the learned potential OrbMol-v2 found likeliest. Saddles have transition-state theory's rates, and bonds that break without one a ceiling, from rejoining at every collision. The rates are for 10 Pa of the vapour in 100 Pa of N2, and are forward ones alone, so less is lost where the products rejoin. Surfaces, chains and routes of several steps aren't counted, and can be far faster. Against 5 measured rates of silanes' and aluminium alkyls' eliminations at high pressure, the rates were off by a mean factor of 18.1 in ωB97M-V, 19.8 in PBE0-D3(BJ) and 86.0 in r²SCAN-D4. As free-energy barriers, in ωB97M-V, 8 differences between them of over 0.2 eV (0.68 on average) were 29% off, and 100% had the right sign. So ωB97M-V missed our pass mark (tenfold, with differences under 50% off and 85% right in sign). No transition metal's rate was checked, nor the slowing at low pressure. These rates aren't in the simulation.", "Ru(acac)2(CO)2": {"fastest_at_400_°C": "Ru(acac)2(CO)2 → Ru(acac)2(CO) + CO", "log10 of a ceiling on the calculated channels' forward rate per second at 200, 300 and 400 °C": {"ωB97M-V": [0.8, 3.8, 5.8], "PBE0-D3(BJ)": [-1.2, 2.2, 4.5], "r²SCAN-D4": [-3.8, 0.0, 2.6], "ωB97M(2)": [-1.1, 2.2, 4.6], "CCSD(T)": [-0.4, 2.8, 5.1]}}, "SiHCl3": {"fastest_at_400_°C": "SiHCl3 → SiCl2 + HCl", "log10 of the calculated channels' forward rate per second at 200, 300 and 400 °C": {"ωB97M-V": [-18.0, -12.5, -8.6], "PBE0-D3(BJ)": [-16.2, -11.0, -7.4], "r²SCAN-D4": [-15.6, -10.5, -7.0], "ωB97M(2)": [-18.8, -13.1, -9.2], "CCSD(T)": [-18.4, -12.8, -8.9]}}, "H2": {"fastest_at_400_°C": "H2 → 2 H", "log10 of a ceiling on the calculated channels' forward rate per second at 200, 300 and 400 °C": {"ωB97M-V": [-39.8, -31.6, -25.8], "PBE0-D3(BJ)": [-38.0, -30.1, -24.5], "r²SCAN-D4": [-39.4, -31.3, -25.6], "ωB97M(2)": [-39.8, -31.6, -25.8], "CCSD(T)": [-40.2, -31.9, -26.1]}}}}, "simulated_growth": {"about": "Simulated every 25 °C. Growth is the metal's atoms a nm² in the last cycle, and counts from 0.15. It's unlimited, as in chemical vapour deposition, if it's over 30 or if a dose of the precursor by itself still deposits over a quarter as much after 200 to 1,900 s of it, on the shared steps, which lack any traps or routes that this cycle's add. That deposit may then still be changing, by tenfold or more. What one reactant deposits otherwise is named at about that share, and etching is a net loss of the metal. Such rates assume an endless supply of gas. Self-limited growth needn't be saturated, since the cycle may clear the residues that stop a reactant by itself. A window is where growth is self-limited, the metal's share of the deposit is within 9 at.% of the film's, the precursor doesn't go on depositing with its residues, and no foreign solid is named. One is named only if it's favoured at the end of every dose (in unlimited growth, of the precursor's), among the elements and the incomplete set of compounds, nearly all binary, that were calculated. The face also has to hold over one atom a nm² of each of its foreign elements, even if only in whole ligands, so a solid may be favoured within a window too. Of several, the one that gains most for each of its atoms is named, though another may be more stable. All four functionals put every checked deposition from a halide, a carbonyl or RuO4 too far uphill, by about half of its enthalpy's mean size, so a lack of growth, or etching, may be false even where they agree.", "doubt": "At 400 and 550 to 650 °C in rev-vdW-DF2; 475 to 500 °C in r²SCAN+rVV10 the deposit's ratio of Si to Ru is over an eighth off 1, so some or all of it is another silicide or the metal, though it counts as RuSi. The precursor's carbon has no sink in the model's main runs, so any that stays shuts the face, and limits the growth by assumption. A lack of deposition by the precursor alone, or a window's upper end, is therefore no sign that it's stable. In the other limit, if its carbon can also become graphite with no barrier, which may be too easy, the precursor alone still stops up to 650 °C in rev-vdW-DF2. Other residues, or fragments that don't reach bare C, can still shut the face, so that is no sign of stability either. In rev-vdW-DF2 at 250 to 375 °C a dose converts or removes nearly all of the main solid in the one layer within reach, so with a deeper reach it might go on. Near or below the simulated amounts of O*, DFT's layers rebuild the face or react, so their saturation is unsure, and a real face may go on reacting.", "rev-vdW-DF2": {"outcomes": {"50 to 225 °C": "no growth of RuSi, with solid SiO2 favoured", "250 °C": "no growth of RuSi, with solid SiO2 favoured; a dose converts or removes nearly all of the main solid within reach, so the amounts may depend on that assumed depth", "275 to 350 °C": "self-limited growth, off the film's composition, with solid SiO2 favoured; a dose converts or removes nearly all of the main solid within reach, so the amounts may depend on that assumed depth", "375 °C": "self-limited growth, with solid SiO2 favoured; a dose converts or removes nearly all of the main solid within reach, so the amounts may depend on that assumed depth", "400 to 550 °C": "self-limited growth", "575 to 625 °C": "self-limited growth; a dose converts or removes nearly all of the main solid within reach, so the amounts may depend on that assumed depth", "650 °C": "self-limited growth"}, "°C": [100, 150, 200, 250, 300, 350, 400], "Ru in a cycle": [0, 0, 0.014, 0.12, 0.41, 0.47, 0.39], "Si in a cycle": [0, 0, 0.021, 0.18, 0.61, 0.67, 0.48], "Ru from the precursor alone, with no sink for its carbon": [0.0066, 0, 0, 0, 0, 0, 0], "Ru from the precursor alone, if its residues can form solids, and its carbon graphite, with no barrier": [0.0066, 0, 0, 0, 0.01, 0, 0], "still_changing_in_the_last_cycle": "75 °C", "earlier_cycles_that_did_grow_where_the_last_doesn't,_if_ten_or_more": {"250 °C": 10}, "C left in broken ligands by its first dose": [4.3, 7.6, 6.7, 8.3, 7.7, 5.7, 4.3], "at_250_°C_where_the_cycles_give_no_growth": {"left_on_each_nm2": {"O*": 11, "Si*": 0.21}, "most_limiting_step": "H* + O* → OH*, in the dose and purge of H2. Its barrier on the bare face is 1.22 eV. Made ten times faster both ways, it raises the growth a few cycles later from 0.12 to 0.4, the most of 39 tried that pile up no residue. Over the last 20 of 200 more cycles the mean growth is 0.41 with that haste, and 0.12 without."}}, "r²SCAN+rVV10": {"outcomes": {"50 to 275 °C": "no growth of RuSi, with solid SiO2 favoured", "300 to 325 °C": "self-limited growth, off the film's composition, with solid SiO2 favoured", "350 to 375 °C": "self-limited growth, off the film's composition, with solid SiO2 favoured; a dose converts or removes nearly all of the main solid within reach, so the amounts may depend on that assumed depth", "400 to 450 °C": "self-limited growth, with solid SiO2 favoured; a dose converts or removes nearly all of the main solid within reach, so the amounts may depend on that assumed depth", "475 to 650 °C": "self-limited growth"}, "°C": [100, 150, 200, 250, 300, 350, 400], "Ru in a cycle": [0.0056, 0, 0, 0.038, 0.22, 0.45, 0.5], "Si in a cycle": [0.006, 0, 0, 0.057, 0.33, 0.66, 0.71], "Ru from the precursor alone, with no sink for its carbon": [0, 0, 0, 0, 0, 0, 0], "Ru from the precursor alone, if its residues can form solids, and its carbon graphite, with no barrier": [0, 0, 0, 0, 0.023, 0, 0], "C left in broken ligands by its first dose": [4.6, 5.6, 8.5, 9.0, 8.8, 7.6, 6.2], "at_275_°C_where_the_cycles_give_no_growth": {"left_on_each_nm2": {"O*": 11, "Si*": 3.5, "SiCl*": 0.072}, "most_limiting_step": "H* + O* → OH*, in the dose and purge of H2. Its barrier on the bare face is 1.32 eV. Made ten times faster both ways, it raises the growth a few cycles later from 0.1 to 0.29, the most of 38 tried that pile up no residue. Over the last 20 of 200 more cycles the mean growth is 0.3 with that haste, and 0.1 without."}}, "optB88-vdW": {"outcomes": {"50 to 225 °C": "no growth of RuSi, with solid SiO2 favoured", "250 to 350 °C": "no growth of RuSi, with solid SiO2 favoured; a dose converts or removes nearly all of the main solid within reach, so the amounts may depend on that assumed depth", "375 °C": "no growth of RuSi, with solid SiO2 favoured", "400 to 500 °C": "self-limited growth, off the film's composition, with solid SiO2 favoured", "525 to 650 °C": "self-limited growth, off the film's composition"}, "°C": [100, 150, 200, 250, 300, 350, 400], "Ru in a cycle": [0.0091, 0, 0, 0, 0.014, 0.064, 0.17], "Si in a cycle": [0.025, 0, 0, 0, 0.017, 0.065, 0.053], "Ru from the precursor alone, with no sink for its carbon": [0, 0, 0, 0, 0, 0, 0], "Ru from the precursor alone, if its residues can form solids, and its carbon graphite, with no barrier": [0, 0, 0.0089, 0, 0.0069, 0.013, 0], "C left in broken ligands by its first dose": [7.2, 7.5, 8.2, 9.0, 9.0, 8.1, 6.5], "at_375_°C_where_the_cycles_give_no_growth": {"left_on_each_nm2": {"O*": 11}, "most_limiting_step": "2 OH* → H2O* + O*, in the dose and purge of H2. Its barrier on the bare face is 0.69 eV. Made ten times faster both ways, it raises the growth a few cycles later from 0.12 to 0.27, the most of 47 tried that pile up no residue. Over the last 20 of 200 more cycles the mean growth is 0.27 with that haste, and 0.12 without."}}, "RPBE": {"outcomes": {"50 to 650 °C": "no growth of RuSi"}, "°C": [100, 150, 200, 250, 300, 350, 400], "Ru in a cycle": [0, 0, 0, 0, 0, 0, 0], "Si in a cycle": [0, 0, 0, 0, 0, -0.03, -0.1], "Ru from the precursor alone, with no sink for its carbon": [0, 0, 0, 0, 0, 0, 0], "Ru from the precursor alone, if its residues can form solids, and its carbon graphite, with no barrier": [0, 0, 0, 0, 0, 0, 0], "still_changing_in_the_last_cycle": "425 °C", "where_the_film_loses_almost_only_Si,_which_can't_last": "325 to 400 °C", "C left in broken ligands by its first dose": [0, 0, 0, 0, 0, 0, 0], "at_400_°C_where_the_cycles_give_no_growth": {"left_on_each_nm2": {}}}, "rev-vdW-DF2, if every adsorbate crowds every other": {"50 to 250 °C": "no growth of RuSi, with solid SiO2 favoured", "275 to 300 °C": "self-limited growth, with solid SiO2 favoured", "325 to 375 °C": "self-limited growth, with solid SiO2 favoured; a dose converts or removes nearly all of the main solid within reach, so the amounts may depend on that assumed depth", "400 to 550 °C": "self-limited growth", "575 to 625 °C": "self-limited growth; a dose converts or removes nearly all of the main solid within reach, so the amounts may depend on that assumed depth", "650 °C": "self-limited growth"}, "rev-vdW-DF2, if a metal atom can join or leave the film with one halogen, as at a kink": {"50 to 225 °C": "no growth of RuSi, with solid SiO2 favoured", "250 °C": "no growth of RuSi, with solid SiO2 favoured; a dose converts or removes nearly all of the main solid within reach, so the amounts may depend on that assumed depth", "275 to 350 °C": "self-limited growth, off the film's composition, with solid SiO2 favoured; a dose converts or removes nearly all of the main solid within reach, so the amounts may depend on that assumed depth", "375 °C": "self-limited growth, with solid SiO2 favoured; a dose converts or removes nearly all of the main solid within reach, so the amounts may depend on that assumed depth", "400 to 550 °C": "self-limited growth", "575 to 625 °C": "self-limited growth; a dose converts or removes nearly all of the main solid within reach, so the amounts may depend on that assumed depth", "650 °C": "self-limited growth"}}, "one_simulated_cycle": {"about": "Cycle 7 of rev-vdW-DF2's simulation at 400 °C, on each nm². Only the largest amounts are given.", "doses": [{"dose": "Ru(acac)2(CO)2", "gases_given_off_less_taken_up": {"H2(g)": 2.7, "CO(g)": 0.83, "Ru(acac)2(CO)2(g)": -0.39, "C2H2(g)": 0.028, "CH3CHO(g)": 0.021}, "left_after_its_purge": {"O*": 2.4, "C2*": 1.7, "C*": 0.36}, "change_in_solids": {"RuSi(s)": 1.2, "Ru2Si3(s)": -0.39}}, {"dose": "SiHCl3", "gases_given_off_less_taken_up": {"SiHCl3(g)": -1800, "SiCl2(g)": 1400, "HCl(g)": 980, "H2(g)": 430, "SiCl4(g)": 420, "C2H2(g)": 1.3, "CO(g)": 0.11}, "left_after_its_purge": {"O*": 2.3, "Cl*": 1.8, "SiCl3*": 1.2, "C*": 0.54, "SiCl2*": 0.24, "C2*": 0.23}, "change_in_solids": {"RuSi(s)": 1.9, "Ru2Si3(s)": -0.98}}, {"dose": "H2", "gases_given_off_less_taken_up": {"HCl(g)": 6.1, "H2(g)": -5.5, "H2O(g)": 1.4, "C2H4(g)": 0.47, "CH4(g)": 0.041}, "left_after_its_purge": {"O*": 0.86}, "change_in_solids": {"RuSi(s)": -2.9, "Ru2Si3(s)": 1.4}}]}, "simulated_window_up_to_400_°C": {"rev-vdW-DF2": "400 °C", "r²SCAN+rVV10": "none", "optB88-vdW": "none", "RPBE": "none", "agreement": "The functionals disagree on whether there is one.", "rev-vdW-DF2, if every adsorbate crowds every other": "400 °C", "rev-vdW-DF2, if the steps whose tops weren't found have no barrier": "400 °C", "rev-vdW-DF2, if a metal atom can join or leave the film with one halogen, as at a kink": "400 °C", "what the precursor's own deposition leaves of each window if its carbon can also become graphite with no barrier": {"rev-vdW-DF2": "400 °C"}, "caveat": "Within rev-vdW-DF2's window, a long dose of the precursor by itself favours solid C. It might go on decomposing on that solid, which the model can't show, so a real window may end far lower.", "solids_within_a_cycle": "At 400 °C rev-vdW-DF2 favours solid C after Ru(acac)2(CO)2, by 1.03 eV an atom; and C after SiHCl3, by 0.94 eV an atom. The model keeps such atoms on top, for another dose to remove, so a real film may be less pure, or that solid.", "self-limited growth, without the window's other conditions": {"rev-vdW-DF2": "275 to 400 °C", "r²SCAN+rVV10": "300 to 400 °C", "optB88-vdW": "400 °C", "RPBE": "none"}}}